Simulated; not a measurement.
{"formula": "SmAsS", "space_group": "Pnma", "property": "surface energy and work function", "of": {"face": "(0 0 1)", "termination": "SmS, with As at 0.21 Å beneath it as cut"}, "method": {"name": "r²SCAN on a slab", "program": "our DFT code", "known_error": "In our r²SCAN tests, work functions were 0.2 eV too low on average and up to 0.7 (37 faces of 16 crystals), and five elements' mean surface energies within 21% of measurement; compounds' are untested."}, "notes": ["The surface stress is rough: in our test on one face of a metal, it went from 0.8 to 1.9 N/m with the mesh and the thickness.", "The cut isn't flat, but goes round some atoms.", "The cut breaks 11.9 Sm–S (2.84 to 2.85 Å) and 6.0 Sm–As (3.22 Å) bonds per nm², besides 6.0 As–As (2.98 Å) contacts, for the two new faces together.", "The slab is bare and stoichiometric. A learned potential (PET-OMat) chose its cut and starting positions, from which r²SCAN relaxed it, with its middle held. A reconstruction may have been missed, and no other thickness was tried.", "The remaining notes are on the crystal's structure and ground state.", "Sm is calculated as trivalent, with its 4f electrons held in the core, so their moment and levels are left out. Its PAW file is pslibrary's, regenerated with an added f projector that was set by agreement with VASP.", "Sm's empty 4f level may really lie below the conduction band, and narrow the gap."], "caution": "Some of these results are doubtful; see the notes after them.", "values": {"surface_energy_J_per_m2": 1.13, "work_function_eV": null, "tensile_surface_stress_averaged_over_directions_N_per_m": 1.1, "outer_atoms_move_out_from_slab_middle_A": {"S": 0.01, "Sm": -0.23}}, "structure": {"cell": {"a": 17.316, "b": 3.872, "c": 3.919}, "sites": [["Sm", "4c", 0.1454, 0.25, 0.2666], ["As", "4c", 0.0016, 0.25, 0.7886], ["S", "4c", 0.3132, 0.25, 0.2641]], "relaxed_in": "r²SCAN", "starting_structure": "a measured one from the Crystallography Open Database", "slab": {"atoms": 36, "thickness_A": 11.8, "surface_cell": {"a": 3.87, "b": 17.32, "gamma": 90.0}}}, "ground_state": {"method": "r²SCAN", "program": "our DFT code", "energy_above_hull_meV_per_atom": 0, "magnetic_order_without_4f_moments": "none"}, "notes_on_the_results": {"notes": ["The crystal has next to no gap, but the slab has one of 0.31 eV, and its Fermi level is taken at the middle of that. So its levels are unreliable, and aren't given as values.", "Another cut of this face gives 1.05 J/m².", "The remaining notes are on the crystal's structure and ground state.", "The ground state's bands, in r²SCAN, touch or overlap only slightly, and that functional can close a real gap."]}, "run_times": {"this_property": ["The learned potential PET-OMat, first guess at the structure, which DFT may not use (12 atoms): 10 s on 4 vCPUs (AMD EPYC).", "The learned potential PET-OMat, screening and relaxations of candidate slabs, 3 runs (at most 128 atoms): from 37 s (1 face) to 3.6 min (12 faces) on 16 vCPUs, summing to 5.0 min.", "Our DFT code, r²SCAN relaxation in a fixed cell, 4 runs (cell with vacuum): from 20 s (12 atoms, 100 k-points, 5 steps) to 82 s (36 atoms, 30 k-points, 6 steps) on 16 vCPUs, summing to 3.5 min.", "Our DFT code, r²SCAN single point, 7 runs: from 16 s (12 atoms, 196 k-points, cell with vacuum) to 73 s (36 atoms, 56 k-points, cell with vacuum) on 16 vCPUs (AMD EPYC), summing to 4.2 min.", "Our DFT code, r²SCAN single point with band energies, 4 runs (cell with vacuum): from 29 s (12 atoms, 196 k-points, bands at 39 k-points) to 95 s (36 atoms, 56 k-points, bands at 21 k-points) on 16 vCPUs (AMD EPYC), summing to 4.2 min.", "Together these used 4.5 vCPU-hours.", "These runs were for 4 cuts of its faces together."]}}